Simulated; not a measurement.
{"formula": "BiBSe3O9", "space_group": "P2_1/c", "property": "effective masses", "method": {"name": "r²SCAN without spin–orbit coupling or phonons, as the bare bands' conductivity masses, averaged over each edge's carriers at 300 K", "program": "The DFT code and BoltzTraP2 26.3.1", "known_error": "Without spin–orbit coupling, masses in compounds of Tl, Pb, Bi, Po or At can be far off, and in our tests on two lead chalcogenides were about four times the measured ones or more."}, "notes": ["A carrier's mass is the harmonic mean over directions.", "The distance to the next band is the least at one k-point, among the states within 0.1 eV of the edge.", "Spin–orbit coupling on its heavy atoms can change the masses markedly.", "Coordinates of k are in the reciprocal axes of the conventional cell.", "The remaining notes are on the crystal's structure and ground state.", "With spin–orbit coupling a gap in r²SCAN is usually too narrow, so it needn't be nearer the real one than the gap without."], "caution": "The crystal's structure or ground state is in some doubt; see the notes after the results.", "values": {"electron_mass_mₑ": 2.4, "electron_masses_by_direction_mₑ": {"along b": 1.3, "at 26° from the normal to the ab plane": 2.8, "at 15° from [10−1]": 9.1}, "electron_density_of_states_mass_mₑ": 2.6, "effective_density_of_conduction_states_at_300_K_per_cm3": 1e+20, "conduction_bottom_at": "zone-boundary point k = (0.5, 0, −1)", "distance_to_the_next_conduction_band_eV": 0.0, "hole_mass_mₑ": 2.4, "hole_masses_by_direction_mₑ": {"along b": 1.7, "at 6° from a": 1.8, "at 6° from the normal to the ab plane": 11}, "hole_density_of_states_mass_mₑ": 2.8, "effective_density_of_valence_states_at_300_K_per_cm3": 1.2e+20, "valence_top_at": "Γ", "distance_to_the_next_valence_band_eV": 0.0}, "structure": {"cell": {"a": 7.53, "b": 7.54, "c": 15.366, "beta": 119.55}, "sites": [["Bi", "4e", 0.071, 0.0498, 0.268], ["B", "4e", 0.3526, 0.0322, 0.5608], ["Se", "4e", 0.0539, 0.2034, 0.9617], ["Se", "4e", 0.3639, 0.724, 0.4481], ["Se", "4e", 0.4068, 0.1339, 0.7502], ["O", "4e", 0.0466, 0.6806, 0.6665], ["O", "4e", 0.1135, 0.7479, 0.362], ["O", "4e", 0.2147, 0.0384, 0.0112], ["O", "4e", 0.2229, 0.1194, 0.465], ["O", "4e", 0.2656, 0.0461, 0.6265], ["O", "4e", 0.2759, 0.0308, 0.7981], ["O", "4e", 0.3096, 0.1593, 0.2285], ["O", "4e", 0.3753, 0.6612, 0.0475], ["O", "4e", 0.4372, 0.6108, 0.89]], "relaxed_in": "r²SCAN", "starting_structure": "a calculated one from the Open Quantum Materials Database"}, "ground_state": {"method": "r²SCAN", "program": "dft", "energy_above_hull_meV_per_atom": 0, "magnetic_order": "none"}, "notes_on_the_results": {"notes": ["The remaining notes are on the crystal's structure and ground state.", "The ground state's band edges weren't searched for again with spin–orbit coupling, so its gap with that may be too wide.", "Without spin–orbit coupling, a wide gap in r²SCAN of an oxide of Bi is typically within about 10% of the measured edge of absorption."]}, "run_times": {"this_property": ["r²SCAN single point with band energies, 6 runs (56 atoms, 18 k-points): from 9 s (bands at 5 k-points) to 3.6 min (bands at 320 k-points) on 16 vCPUs, summing to 8.7 min.", "BoltzTraP2, band interpolation and Boltzmann transport (56 atoms, 10 bands, 411 irreducible k-points): 14 s on 4 vCPUs (AMD EPYC).", "Together these used 2.3 vCPU-hours."]}}